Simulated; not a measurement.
{"formula": "AlF3", "space_group": "Cmcm", "property": "point defect", "of": {"defect": "interstitial F"}, "method": {"name": "HSE06 supercell at one k-point, with the atoms held where r²SCAN left them after a search in PBEsol, and corrected for its size", "program": "VASP 6.6.1, with our DFT code for the band gap and the permittivities, and pydefect 0.10.1 for the correction", "known_error": "This sort of defect wasn't checked systematically, but donors' levels deeper than 0.1 eV were 0.3 eV from measured ones on average, and anion vacancies' 0.5 eV."}, "notes": ["Charges from +1 to −1 were calculated, in a supercell of 72 atoms whose images lie 9.9 Å apart. There, at one mean-value k-point, away from Γ, VASP relaxed twelve defect structures with PBEsol, and then, with r²SCAN, the best at each charge that the defect held. A relaxation stops, often at its first step in the second functional, once it is predicted to gain under 4 meV more in the first or 8 meV in the second, and that gain is counted. One that runs out of steps may have up to 50 meV left. The size correction (after Kumagai and Oba) uses a static permittivity of 4.1 to 4.3 by axis.", "Each charge's spin was chosen in PBEsol, at a k-point that splits degenerate levels, so a higher one may be the true one. Only its likeliest places were calculated, so a lower one may have been missed. Only the nearest neighbours are listed, so longer bonds may be left out.", "The remaining notes are on the crystal's structure and ground state.", "A real form can lie above another if it is made at high pressure or temperature. DFT can also misrank two forms, as r²SCAN puts rutile above anatase, and hcp Co above bcc.", "The gap of a halide in r²SCAN is typically 25 to 35% too narrow, by our tests."], "caution": "Some of these results are doubtful; see the notes after them.", "structure": {"cell": {"a": 6.927, "b": 11.936, "c": 7.083}, "sites": [["Al", "4a", 0, 0, 0], ["Al", "8d", 0.25, 0.25, 0], ["F", "4c", 0, 0.0274, 0.25], ["F", "8f", 0, 0.2861, 0.0355], ["F", "8g", 0.2223, 0.7269, 0.25], ["F", "16h", 0.1841, 0.1051, 0.5313]], "relaxed_in": "r²SCAN", "starting_structure": "a measured one from the Crystallography Open Database"}, "values": {"host_band_gap_eV": 10.26, "stable_charges": [1, 0, -1], "transition_levels": [{"charges": "+1/0", "above_valence_band_eV": 0.59, "below_conduction_band_eV": 9.66}, {"charges": "0/-1", "above_valence_band_eV": 5.88, "below_conduction_band_eV": 4.37}]}, "ground_state": {"method": "r²SCAN", "program": "our DFT code", "energy_above_hull_meV_per_atom": 8, "magnetic_order": "none"}, "notes_on_the_results": {"notes": ["VASP then ran HSE06 on three of the defect's structures and on the perfect cell, with the atoms held. Those are the states that were stable in r²SCAN or might become so, and the hybrid hasn't tested any other charge. The valence-band top is the perfect cell's highest level, moved by r²SCAN's step from its k-point to the true top, and the gap of 10.3 eV is HSE06's by our DFT code.", "As the Fermi level rises through the gap, the defect's charge goes from +1 to 0, then −1. (+1/0) lies 0.59 eV above the valence-band top and 9.66 eV below the conduction-band bottom. (0/−1) lies 5.88 eV above the valence-band top and 4.37 eV below the conduction-band bottom.", "Counting from the valence-band top, the study from r²SCAN's energies, in the same gap, has (+1/0) at 0.54 eV; (0/−1) at 5.78 eV.", "At a charge of −1, it has 8 F at 2.59 to 3.12 Å and 2 Al at 3.13 Å. At a charge of 0, with one unpaired electron and 94% of the atoms' spin on one F, it has 1 F at 2.24 Å. At a charge of +1, it has 1 F at 1.43 Å.", "At a charge of +1, HSE06 leaves a force of 1.5 eV/Å, net of any in the perfect cell, on an atom, so that state might gain up to some tenths of an eV by relaxing.", "In the study in r²SCAN, the last hole at a charge of +1 is bound hardly more deeply, if at all, than one that traps itself in the perfect crystal, which gains 1.66 eV with its self-interaction avoided. So it may belong or pass to the host, and that charge may not be stable. HSE06 often makes so wide a gap too narrow, by a few tenths of an eV or, in the widest, by over 2 eV, so levels may lie further from one edge or both than is given, and one just inside the true gap may be missed.", "The remaining notes are on the crystal's structure and ground state.", "The crystal lies 8 meV per atom above another structure of this formula, a measured one (COD 1000467) in space group R-3c."]}, "run_times": {"this_property": ["Our DFT code, r²SCAN single point (24 atoms, 36 k-points): 9 s on 4 vCPUs (AMD EPYC).", "Our DFT code, HSE06 single point with band energies (24 atoms, 3×3×3 k-mesh, bands at 1 k-point): 30 s on 16 vCPUs (AMD EPYC).", "Our DFT code, r²SCAN single point with band energies (24 atoms, 84 k-points, bands at 4 k-points): 16 s on 4 vCPUs (AMD EPYC).", "Our DFT code, r²SCAN DFPT Γ-point phonons, permittivity and Born charges with their ground state (24 atoms, 36 k-points, further k-points of its own for the field's response): 34 s on 16 vCPUs (AMD EPYC).", "pydefect, finite-size charge corrections, 14 runs: 2 to 3 s each on 4 vCPUs (AMD EPYC), summing to 29 s.", "Its runs, timed or not, include those on the perfect crystal, and the semilocal search for the defect's structures."]}}